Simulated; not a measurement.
{"formula": "CoNbO4", "space_group": "C2/m", "property": "point defect", "of": {"defect": "Nb on Co's site"}, "method": {"name": "HSE06 supercell at one k-point, with the atoms held where r²SCAN left them after a search in PBEsol, and corrected for its size", "program": "VASP 6.6.1, with our DFT code for the band gap and the permittivities, and pydefect 0.10.1 for the correction"}, "notes": ["Charges from +2 to 0 were calculated, in a supercell of 96 atoms whose images lie 10.0 Å apart. There, at one mean-value k-point, away from Γ, VASP relaxed ten defect structures with PBEsol, and then, with r²SCAN, the best at each charge that the defect held. A relaxation stops, often at its first step in the second functional, once it is predicted to gain under 4 meV more in the first or 8 meV in the second, and that gain is counted. One that runs out of steps may have up to 50 meV left. The size correction (after Kumagai and Oba) uses a static permittivity of 8.9 to 18.2 by axis.", "Where Nb has a partly filled d or f shell, its levels are less sure, since its structures and spins come from semilocal functionals, and a hybrid too can misplace such a shell.", "Each charge's spin was chosen at a k-point that splits degenerate levels, and in PBEsol unless another came close there, so a higher one may be the true one. Only the nearest neighbours are listed, so longer bonds may be left out. The host's Co may turn high-spin beside a defect, which wasn't sought, so lower states may have been missed.", "HSE06 may make the gap of a non-magnetic compound of Co far too wide, as it does pyrite's by over 1 eV, so levels may lie nearer one edge or both than is given.", "The remaining notes are on the crystal's structure and ground state.", "The gap in r²SCAN is typically 20 to 30% too narrow, by our tests."], "caution": "Some of these results are doubtful; see the notes after them.", "values": {"host_band_gap_eV": 3.37, "stable_charges": null, "transition_levels": [{"charges": "+2/+1", "above_valence_band_eV": null, "below_conduction_band_eV": null}, {"charges": "+1/0", "above_valence_band_eV": null, "below_conduction_band_eV": null}]}, "structure": {"cell": {"a": 12.076, "b": 3.794, "c": 6.447, "beta": 107.84}, "sites": [["Co", "4i", 0.2047, 0, 0.3278], ["Nb", "4i", 0.1048, 0, 0.7371], ["O", "4i", 0.0571, 0, 0.3623], ["O", "4i", 0.1438, 0, 0.0272], ["O", "4i", 0.2635, 0, 0.6384], ["O", "4i", 0.3582, 0, 0.3021]], "relaxed_in": "r²SCAN", "starting_structure": "a measured one from the Crystallography Open Database"}, "ground_state": {"method": "r²SCAN", "program": "our DFT code", "energy_above_hull_meV_per_atom": 38, "magnetic_order": "none"}, "notes_on_the_results": {"notes": ["VASP then ran HSE06 on two of the defect's structures and on the perfect cell, with the atoms held. Those are the states that were stable in r²SCAN or might become so, with any other spin that lay lowest in PBEsol but that neither of the two could hold, and the hybrid hasn't tested any other charge. The valence-band top is the perfect cell's highest level, moved by r²SCAN's step from its k-point to the true top, and the gap of 3.4 eV is HSE06's by our DFT code.", "The study in r²SCAN has these doubts. At a charge of +1 no state was found that holds the electron tightly, but it may well trap itself on Co, so that charge's energy and levels aren't settled. At a charge of 0 no state was found that holds the electron tightly, but it may well trap itself on Co, so that charge's energy and levels aren't settled. Whether a charge more negative than +1 is stable isn't known, since that turns on an energy that this method can't give. The hybrid ran only on its structures, so a level beside a charge of +1 and 0 isn't settled here either.", "As the Fermi level rises through the gap, the defect's charge seems to go from +2 to +1, then 0. (+2/+1) isn't settled, and came out 2.58 eV above the valence-band top and 0.78 eV below the conduction-band bottom. (+1/0) isn't settled: at a charge of 0, a further electron may well be held like the one before it, but this method can't show by how much. It isn't known whether the defect can turn negative.", "Counting from the valence-band top, the study from r²SCAN's energies, in the same gap, has (+2/+1) not settled; (+1/0) not settled. Not all of that study's levels are settled.", "At a charge of +2, it has 6 O at 1.84 to 2.12 Å, where Co had 6 O at 1.85 to 1.93 Å. At a charge of +1, with one unpaired electron and 59% of the atoms' spin on two Co, it has 6 O at 1.87 to 2.12 Å, where Co had 6 O at 1.85 to 1.93 Å.", "At a charge of +1, HSE06 leaves a force of 1.1 eV/Å, net of any in the perfect cell, on an atom, so that state might gain up to some tenths of an eV by relaxing.", "The remaining notes are on the crystal's structure and ground state.", "Learned potentials relaxed some other structures of this formula and put them higher, and DFT didn't calculate them, so one may still be lower."], "on_the_method": {"known_error": "This sort of defect wasn't checked systematically, but donors' levels deeper than 0.1 eV were 0.3 eV from measured ones on average, and anion vacancies' 0.5 eV."}}, "run_times": {"this_property": ["Our DFT code, r²SCAN single point (12 atoms, 72 k-points): 6 s on 4 vCPUs (AMD EPYC).", "Our DFT code, HSE06 single point with band energies (12 atoms, 135 k-points, bands at 4 k-points): 2.2 min on 16 vCPUs (AMD EPYC).", "Our DFT code, r²SCAN single point with band energies (12 atoms, 128 k-points, bands at 4 k-points): 12 s on 4 vCPUs (AMD EPYC).", "Our DFT code, r²SCAN DFPT Γ-point phonons, permittivity and Born charges with their ground state (12 atoms, 160 k-points, further k-points of its own for the field's response): 1.7 min on 16 vCPUs (AMD EPYC).", "pydefect, finite-size charge corrections, 8 runs: 2 s each on 4 vCPUs, summing to 16 s.", "Its runs, timed or not, include those on the perfect crystal, and the semilocal search for the defect's structures."]}}